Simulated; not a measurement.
{"formula": "Y4ScZn", "space_group": "P4/mmm", "property": "orbital make-up of the electronic states", "method": {"name": "r²SCAN, with Löwdin's projections of the states", "program": "our DFT code", "known_error": "In our tests on 61 crystals, our DFT code and VASP agreed within 0.05 eV on a centre and 1 point on a share nine times in ten, but another choice of orbitals often changes a share by 10 to 60% of itself, and typically moves a centre by 0.1 eV, or by 0.3 for an early metal's d and 0.7 for a metal's p."}, "notes": ["Our DFT code projects the states on free atoms' orbitals, made orthogonal by Löwdin's method, and our own script averages over energy, so counts and shares are approximate.", "The remaining notes are on the crystal's structure and ground state.", "r²SCAN can give a metal moments that are too large, or that the real one lacks, and can choose the wrong order."], "structure": {"cell": {"a": 3.601, "c": 13.18}, "sites": [["Y", "2g", 0, 0, 0.3656], ["Y", "2h", 0.5, 0.5, 0.1745], ["Sc", "1a", 0, 0, 0], ["Zn", "1d", 0.5, 0.5, 0.5]], "relaxed_in": "r²SCAN", "starting_structure": "a calculated one from the Alexandria database"}, "values": {"filled_shells": null, "shares_at_the_fermi_level_percent": null}, "ground_state": {"method": "r²SCAN", "program": "our DFT code", "energy_above_hull_meV_per_atom": 63, "magnetic_order": "antiferromagnetic"}, "notes_on_the_results": {"notes": ["A run for this analysis departs from the ground state's: a moment differs by 1.44 μB. So one of the two isn't converged, or they are in different states. For that reason its figures, which follow, don't count as the crystal's values. Filled states per atom, of the shells that this analysis covers, with their centre, and in brackets their mean energies around the 10% and the 90% mark: Y 4d, 2.2 electrons at −0.99 eV (−2.81 to −0.18); Sc 3d, 1.7 electrons at −0.76 eV (−1.76 to −0.18); Zn 3d, 9.9 electrons at −7.15 eV (−7.23 to −7.06). Energies are from the Fermi level, and states are counted down to −17 eV. A shell may have gaps between its marks, and a little weight in a distant band can pull either one far out. The d shells of Y and Sc are wide enough to take in part of their neighbours' states, so their counts can be too high.", "A run for this analysis departs from the ground state's: a moment differs by 1.44 μB. So one of the two isn't converged, or they are in different states. For that reason its figures, which follow, don't count as the crystal's values. States at the Fermi level, per eV and per atom of each element: Y 4d 0.940, Sc 3d 0.859 and Zn 3d 0.010. So the states there are 64% Y 4d, 15% Sc 3d and 22% in other orbitals. The d shells of Y and Sc are wide enough to take in part of their neighbours' states, so their shares can be too high. All the states, of both spins, per eV and atom: 0.984 at the Fermi level. Below it they average 1.230 over 0.3 eV and 1.085 over 1.5 eV, and above it 0.885 and 1.206. Within 1.5 eV of the Fermi level, and averaged over about 0.1 eV, that density is highest (2.04) at +1.20 eV. It is lowest (0.77) at +0.60 eV."]}, "run_times": {"this_property": ["Our DFT code, r²SCAN single point with density of states, 4 runs (12 atoms, 972-point k-mesh for the density of states, spin-polarised): from 65 s (300 k-points) to 10 min (675 k-points) on 16 vCPUs (AMD EPYC), summing to 19 min."]}}